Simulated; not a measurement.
{"formula": "NaTlPaCl6", "space_group": "P-31c", "property": "refractive index and optical absorption", "method": {"name": "r²SCAN+rVV10 by independent particles, moved to HSE06's gap, without excitons, local fields, phonons or spin–orbit coupling", "program": "dft", "known_error": "We have no test on magnets, and in our tests on 54 other crystals with direct gaps over 1.2 eV, it missed the refractive index measured below the gap by 3% on average."}, "notes": ["Spin–orbit coupling, which is left out, splits a partly filled f shell, and may change the gap and this spectrum markedly.", "The onsets share the error of HSE06's gap. We have no test on such magnets, and in our tests on four magnetic dioxides of actinides HSE06 missed the measured gap by 0.3 eV on average.", "Coordinates of k are in the reciprocal axes of the conventional cell.", "The remaining notes are on the crystal's structure and ground state.", "Few compounds of Pa have been made, so a missing competing phase is likelier than usual.", "A partly filled 5f shell has several states in r²SCAN, and a calculation can end in one that is up to 0.1 eV per atom above the lowest, with another gap and another ranking of the magnetic orders.", "r²SCAN puts the filled 5f levels of protactinium too high and the empty ones too low, so the real gap may be much wider than r²SCAN's, as it was by 1.5 to 2 eV in our tests of three dioxides.", "With spin–orbit coupling a gap in r²SCAN+rVV10 is usually too narrow, so it needn't be nearer the real one than the gap without.", "r²SCAN+rVV10 can choose the wrong magnetic order, or give one to a crystal that really has none."], "caution": "Some of these results are doubtful; see the notes after them.", "structure": {"cell": {"a": 7.104, "c": 13.039}, "sites": [["Na", "2c", "1/3", "2/3", 0.25], ["Tl", "2b", 0, 0, 0], ["Pa", "2d", "2/3", "1/3", 0.25], ["Cl", "12i", 0.0131, 0.3763, 0.6334]], "relaxed_in": "r²SCAN+rVV10", "starting_structure": "a calculated one from the Alexandria database"}, "values": {"refractive_index_at_long_wavelengths": 1.7, "electronic_permittivity": 2.88, "refractive_index_at_589_nm": 1.72, "birefringence_at_long_wavelengths": 0.006, "birefringence_at_589_nm": 0.006, "abbe_number": 40, "onset_of_direct_absorption_at_1_per_μm_eV": 4.71, "onset_above_band_gap_eV": 1.3, "onset_of_direct_absorption_at_10_per_μm_eV": 6.04, "direct_absorption_at_589_nm_per_μm": 0, "efficiency_of_an_ideal_solar_cell_0.5_μm_thick_by_direct_absorption_percent": 0.2}, "ground_state": {"method": "r²SCAN+rVV10", "program": "dft", "energy_above_hull_meV_per_atom": 18, "magnetic_order": "ferromagnetic", "kind_of_order_is_decided_in_this_method": false}, "notes_on_the_results": {"notes": ["Every transition is moved up by 2.10 eV, which makes the least direct gap 3.42 eV, as in HSE06. That is also its band gap, to within 0.02 eV.", "The transition across r²SCAN+rVV10's least direct gap, at a point near k = (0.33, 0.33, 0.4), is forbidden or nearly so: its Kane energy 2|p|²/m is under 0.01 eV. No transition at that point up to 3.0 eV higher has a mean Kane energy of 1 eV.", "Direct absorption that is under 1 per μm, but can still matter in a thick piece, begins at the least direct gap of 3.42 eV.", "The polarisations' onsets lie close together: their spread, from where one reaches 1 per μm to where all do, is 0.08 eV.", "Up to 10 eV, the mean ε₂, smoothed by 0.1 eV, has peaks of 0.29 at 5.0 eV, 0.70 at 6.3 eV, 2.9 at 7.5 eV and 6.5 at 8.7 eV.", "The shift exceeds the gap that it corrects, so the strength of the absorption near the edge is uncertain. Where that absorption is strong, the index is uncertain too, even at long wavelengths. In a magnet one shift for all transitions is crude, and those within an ion's own shell, which colour many such crystals, are missing. With Tl and Pa, spin–orbit coupling could lower the edge by anything from almost nothing to about 1.2 eV, and no value from this spectrum is corrected for that. If p, d or f levels of Tl and Pa form a band edge, spin–orbit coupling mixes them, which can brighten a weak or forbidden transition, though not one that parity forbids. r²SCAN+rVV10 misplaces the f levels of Pa, so the transitions from or to them are unreliable.", "The remaining notes are on the crystal's structure and ground state.", "The ground state's moments on protactinium are the spins alone, without the orbital moments that spin–orbit coupling brings. The real moments on protactinium, and their order, may be quite different, or they may vanish.", "The magnetic order is undecided, since the lowest states are too close to rank with confidence. The spins lie 7.1 Å or more apart and hardly couple, so they would be paramagnetic at all but the lowest temperatures."]}, "run_times": {"this_property": ["HSE06 single point with band energies (18 atoms, 18 k-points, bands at 3 k-points, spin-polarised): 4.3 min on 16 vCPUs (Intel Xeon).", "HSE06 single point with band energies (18 atoms, 18 k-points, bands at 3 k-points, spin-polarised): 3.0 min on 32 vCPUs (Intel Xeon).", "PBEsol+U single point, 2 runs (18 atoms, 2×2×2 k-mesh, spin-polarised): 18 to 20 s each on 4 vCPUs (Intel Xeon).", "PBEsol+U search for the lowest filling of the orbitals (18 atoms, 2×2×2 k-mesh, spin-polarised, light settings): 14 s on 4 vCPUs (Intel Xeon).", "r²SCAN+rVV10 single point with independent-particle optics, 2 runs (18 atoms, 75 k-points, spin-polarised): 46 s (1 k-point for the optics, 54 empty bands) and 5.3 min (123 empty bands, k·p interpolation between the k-points) on 16 vCPUs (Intel Xeon).", "Together these used 4.4 vCPU-hours."]}}